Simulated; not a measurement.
{"formula": "Y3IrGa3Ge2", "space_group": "P-62m", "property": "optical response and colour of a metal", "method": {"name": "r²SCAN", "program": "dft", "known_error": "In our tests on 21 metals, its reflectance near 633 nm missed the measured one by 4 percentage points in the median, but by 19 to 28 in copper, TiN and AuAl₂, and in an earlier test by 38 in VN."}, "notes": ["The spectrum is that of independent particles, without local fields or spin–orbit coupling. The free electrons' damping isn't calculated, but taken as 0.1 eV. The transitions between bands are smeared by 0.1 eV, and their lifetimes, which would smooth peaks and dips, are left out.", "A reflectance is a flat surface's at normal incidence, and the colour is that of its mirror reflection in daylight. They and ε are means over polarisations. The film is free-standing and has that mean ε, and the sunlight is AM1.5G. The sphere is far smaller than the wavelength, and a value for a range is a mean over photon energy. The dip is the lowest clear local minimum from 390 to 750 nm, and its place is only rough.", "The lowest plasmon is taken as the first energy at which ε₁ rises through zero with an ε₂ under 2, or under 5 if that zero is sharp. The strongest peak of energy loss can lie far higher. Over 8 eV ε₁ often grazes zero, so the plasmon can be many eV wide, and another zero could have counted. Its energy hasn't been tested against measurement."], "structure": {"cell": {"a": 6.967, "c": 4.197}, "sites": [["Y", "3f", 0.4113, 0, 0], ["Ir", "1a", 0, 0, 0], ["Ga", "3g", 0.7697, 0, 0.5], ["Ge", "2d", "1/3", "2/3", 0.5]], "relaxed_in": "r²SCAN", "starting_structure": "a calculated one from the Alexandria database"}, "values": {"unscreened_plasma_energy_of_free_electrons_eV": 2.97, "least_unscreened_plasma_energy_over_polarisations_eV": 2.77, "polarisation_of_plasmon_and_onset": "along c", "lowest_plasmon_eV": 15.42, "interband_onset_eV": null, "reflectance_percent": {"450 nm": 54, "550 nm": 48, "633 nm": 55, "650 nm": 55}, "permittivity_at_633_nm": {"ε1": 11, "ε2": 28}, "dip_in_reflectance": {"wavelength_nm": 560, "reflectance_percent": 48}, "interband_ε2": {"0.5 eV": 18, "0.75 eV": 7.5, "1 eV": 5.4, "1.25 eV": 11, "1.5 eV": 19, "2 eV": 26, "3 eV": 20, "5 eV": 9.5}, "colour_CIELAB": {"L*": 76, "a*": 4, "b*": -4, "C*": 5}, "sunlight_absorbed_by_an_opaque_piece_percent": 51, "daylight_through_a_10_nm_film_percent": 20, "width_of_hyperbolic_range_eV": 0.0, "absorption_of_a_small_sphere_in_water_um2_per_um3": {"400 to 700 nm": 9.1, "700 to 1350 nm": 2.3}, "mean_interband_ε2_from_800_to_2500_nm": 11}, "ground_state": {"method": "r²SCAN", "program": "dft", "energy_above_hull_meV_per_atom": 0, "magnetic_order": "none"}, "notes_on_the_results": {"notes": ["The free electrons' plasma energy is 2.97 eV (2.8 across c and 3.3 along c). The plasmon is given for light polarised along c, where the crystal conducts best. That polarisation's ε₁ first rises through zero at 0.73 eV, but with an ε₂ of 7.2 that is too damped to count as a plasmon. The lowest zero that is sharp, or has little loss, is the plasmon at 15.42 eV.", "Up to 8 eV, the mean ε₂ of the transitions between bands has local peaks of 27 at 1.9 eV and 28 at 2.6 eV. For light polarised along c, the ε₂ of the transitions between bands is already over 1 at 0.3 eV, the lowest energy that is looked at, so no onset is given. A clear window, in which it stays under 1 just above the plasmon, is looked for only where the plasmon lies under 5 eV.", "At 633 nm, depending on the polarisation, it reflects 53% across c and 59% along c, a contrast of 5 points by the unrounded values.", "Between 0.5 and 5 eV, a small sphere of it in water absorbs with its most prominent peak at 0.71 eV, where its cross-section for each volume is 6.4 μm² per μm³ and ε is −0.92 + 7.5i for the polarisation that absorbs most. By 5 eV that cross-section has risen further, to 53. The sphere's plasmon needs ε₁ near −3.5 and a small ε₂.", "From 2.75 eV to 3.48 eV, ε₁ is negative for one polarisation and positive for another, and that is the widest of several such stretches. But to count as hyperbolic it has to be larger in size than ε₂ in both, and no such range is 0.05 eV wide. Within that stretch it comes nearest at 3.36 eV, where ε is −2.2 + 18i across c and 6.1 + 16i along c."]}, "run_times": {"this_property": ["r²SCAN single point with independent-particle optics (9 atoms, 539 k-points, 72 empty bands): 27 min on 4 vCPUs (AMD EPYC)."]}}